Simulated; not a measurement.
{"formula": "LiCdPO4", "space_group": "Pna2_1", "property": "infrared spectrum", "method": {"name": "r²SCAN, from the harmonic vibrations at Γ and the Born charges", "program": "dft", "known_error": "In our tests of r²SCAN on 200 measured infrared and Raman lines of 41 crystals, half of the frequencies were within 1.6% and nine in ten within 7%, soft ones worst, but no intensity was compared with a measurement."}, "notes": ["By symmetry, the optical modes are 21A2, seen in Raman spectra alone; and 20A1 + 20B1 + 20B2, seen in both Raman and infrared spectra.", "Only a few kinds of bond are examined in naming a mode's motion, so it may also stretch others.", "The lines are at their harmonic, transverse frequencies. Stability away from Γ wasn't calculated. Intensities are areas, averaged over directions and for a mole of the formula as it's written. A relative one has the largest as 100, and is null where symmetry forbids the line. Brackets give the direction of the field that is absorbed. Only the main shares of the kinetic energy are given.", "The remaining notes are on the crystal's structure and ground state.", "The gap in r²SCAN is typically 20 to 30% too narrow, by our tests."], "structure": {"cell": {"a": 10.711, "b": 4.8, "c": 6.305}, "sites": [["Li", "4a", 0.0066, 0.0278, 0], ["Cd", "4a", 0.2166, 0.5489, 0.2638], ["P", "4a", 0.0874, 0.6082, 0.7682], ["O", "4a", 0.0462, 0.2706, 0.2658], ["O", "4a", 0.0917, 0.291, 0.7742], ["O", "4a", 0.1541, 0.7445, 0.9621], ["O", "4a", 0.1542, 0.7349, 0.5707]], "relaxed_in": "r²SCAN", "starting_structure": "a measured one from the Crystallography Open Database"}, "values": {"infrared_active_lines": 60, "strongest_line_cm-1": 1017, "its_intensity_km_per_mol": 811, "total_intensity_km_per_mol": 4133, "highest_polar_longitudinal_frequency_cm-1": 1156, "lines": [{"frequency_cm-1": 65, "symmetry": "A1 (∥ c)", "relative_intensity": 2, "raman_active": true, "kinetic_energy": "Cd 53%, O 27%"}, {"frequency_cm-1": 72, "symmetry": "A2", "relative_intensity": null, "raman_active": true, "kinetic_energy": "O 37%, Cd 36%, P 21%", "motion": "shifts PO₄ groups"}, {"frequency_cm-1": 77, "symmetry": "B2 (∥ b)", "relative_intensity": 0, "raman_active": true, "kinetic_energy": "Cd 83%"}, {"frequency_cm-1": 93, "symmetry": "A1 (∥ c)", "relative_intensity": 0, "raman_active": true, "kinetic_energy": "Cd 83%"}, {"frequency_cm-1": 94, "symmetry": "A2", "relative_intensity": null, "raman_active": true, "kinetic_energy": "Cd 83%"}, {"frequency_cm-1": 111, "symmetry": "B1 (∥ a)", "relative_intensity": 3, "raman_active": true, "kinetic_energy": "Cd 53%, O 27%"}, {"frequency_cm-1": 115, "symmetry": "B2 (∥ b)", "relative_intensity": 0, "raman_active": true, "kinetic_energy": "Cd 88%"}, {"frequency_cm-1": 118, "symmetry": "A2", "relative_intensity": null, "raman_active": true, "kinetic_energy": "Cd 41%, O 28%, Li 28%"}, {"frequency_cm-1": 120, "symmetry": "B1 (∥ a)", "relative_intensity": 0, "raman_active": true, "kinetic_energy": "Cd 69%, O 18%"}, {"frequency_cm-1": 121, "symmetry": "A1 (∥ c)", "relative_intensity": 10, "raman_active": true, "kinetic_energy": "Cd 41%, O 32%, Li 20%"}, {"frequency_cm-1": 123, "symmetry": "B1 (∥ a)", "relative_intensity": 0, "raman_active": true, "kinetic_energy": "Cd 57%, O 24%, P 16%"}, {"frequency_cm-1": 130, "symmetry": "A2", "relative_intensity": null, "raman_active": true, "kinetic_energy": "Cd 36%, O 34%, Li 18%"}, {"frequency_cm-1": 139, "symmetry": "B2 (∥ b)", "relative_intensity": 0, "raman_active": true, "kinetic_energy": "O 97%", "motion": "turns PO₄ groups"}, {"frequency_cm-1": 144, "symmetry": "B1 (∥ a)", "relative_intensity": 0, "raman_active": true, "kinetic_energy": "O 93%", "motion": "turns PO₄ groups"}, {"frequency_cm-1": 147, "symmetry": "B2 (∥ b)", "relative_intensity": 6, "raman_active": true, "kinetic_energy": "Cd 39%, O 36%, P 20%", "motion": "shifts PO₄ groups"}, {"frequency_cm-1": 158, "symmetry": "A1 (∥ c)", "relative_intensity": 0, "raman_active": true, "kinetic_energy": "O 36%, Li 29%, Cd 29%"}, {"frequency_cm-1": 160, "symmetry": "A2", "relative_intensity": null, "raman_active": true, "kinetic_energy": "O 38%, Cd 31%, Li 22%"}, {"frequency_cm-1": 185, "symmetry": "A1 (∥ c)", "relative_intensity": 0, "raman_active": true, "kinetic_energy": "O 77%"}, {"frequency_cm-1": 186, "symmetry": "A2", "relative_intensity": null, "raman_active": true, "kinetic_energy": "O 90%", "motion": "turns PO₄ groups"}, {"frequency_cm-1": 186, "symmetry": "B2 (∥ b)", "relative_intensity": 3, "raman_active": true, "kinetic_energy": "O 70%, P 18%"}, {"frequency_cm-1": 202, "symmetry": "B1 (∥ a)", "relative_intensity": 4, "raman_active": true, "kinetic_energy": "O 72%"}, {"frequency_cm-1": 204, "symmetry": "A1 (∥ c)", "relative_intensity": 0, "raman_active": true, "kinetic_energy": "O 61%, Li 24%"}, {"frequency_cm-1": 209, "symmetry": "A2", "relative_intensity": null, "raman_active": true, "kinetic_energy": "O 53%, P 18%, Li 16%", "motion": "shifts PO₄ groups"}, {"frequency_cm-1": 215, "symmetry": "B1 (∥ a)", "relative_intensity": 21, "raman_active": true, "kinetic_energy": "O 48%, Cd 33%, P 18%", "motion": "shifts PO₄ groups"}, {"frequency_cm-1": 215, "symmetry": "B2 (∥ b)", "relative_intensity": 0, "raman_active": true, "kinetic_energy": "O 53%, P 23%", "motion": "shifts PO₄ groups"}, {"frequency_cm-1": 226, "symmetry": "A1 (∥ c)", "relative_intensity": 1, "raman_active": true, "kinetic_energy": "O 66%"}, {"frequency_cm-1": 235, "symmetry": "B2 (∥ b)", "relative_intensity": 8, "raman_active": true, "kinetic_energy": "O 48%, Li 44%"}, {"frequency_cm-1": 241, "symmetry": "A1 (∥ c)", "relative_intensity": 1, "raman_active": true, "kinetic_energy": "O 42%, Li 32%, P 16%"}, {"frequency_cm-1": 244, "symmetry": "A2", "relative_intensity": null, "raman_active": true, "kinetic_energy": "Li 58%, O 24%"}, {"frequency_cm-1": 248, "symmetry": "B1 (∥ a)", "relative_intensity": 1, "raman_active": true, "kinetic_energy": "O 49%, Li 35%"}, {"frequency_cm-1": 254, "symmetry": "A2", "relative_intensity": null, "raman_active": true, "kinetic_energy": "O 34%, Li 27%, Cd 21%"}, {"frequency_cm-1": 254, "symmetry": "A1 (∥ c)", "relative_intensity": 3, "raman_active": true, "kinetic_energy": "Li 55%, O 37%"}, {"frequency_cm-1": 267, "symmetry": "B1 (∥ a)", "relative_intensity": 4, "raman_active": true, "kinetic_energy": "Li 66%, O 31%"}, {"frequency_cm-1": 271, "symmetry": "A2", "relative_intensity": null, "raman_active": true, "kinetic_energy": "O 77%", "motion": "turns PO₄ groups"}, {"frequency_cm-1": 272, "symmetry": "B1 (∥ a)", "relative_intensity": 0, "raman_active": true, "kinetic_energy": "O 78%", "motion": "turns PO₄ groups"}, {"frequency_cm-1": 291, "symmetry": "B2 (∥ b)", "relative_intensity": 9, "raman_active": true, "kinetic_energy": "Li 61%, O 21%"}, {"frequency_cm-1": 298, "symmetry": "B2 (∥ b)", "relative_intensity": 0, "raman_active": true, "kinetic_energy": "O 83%", "motion": "stretches Cd–O"}, {"frequency_cm-1": 301, "symmetry": "A2", "relative_intensity": null, "raman_active": true, "kinetic_energy": "O 73%, Li 16%", "motion": "turns PO₄ groups"}, {"frequency_cm-1": 323, "symmetry": "A1 (∥ c)", "relative_intensity": 5, "raman_active": true, "kinetic_energy": "O 83%", "motion": "turns PO₄ groups"}, {"frequency_cm-1": 331, "symmetry": "B1 (∥ a)", "relative_intensity": 0, "raman_active": true, "kinetic_energy": "Li 65%, O 32%"}, {"frequency_cm-1": 332, "symmetry": "B2 (∥ b)", "relative_intensity": 16, "raman_active": true, "kinetic_energy": "Li 59%, O 37%"}, {"frequency_cm-1": 409, "symmetry": "B1 (∥ a)", "relative_intensity": 0, "raman_active": true, "kinetic_energy": "O 98%", "motion": "bends PO₄ groups"}, {"frequency_cm-1": 416, "symmetry": "A1 (∥ c)", "relative_intensity": 20, "raman_active": true, "kinetic_energy": "Li 72%, O 27%"}, {"frequency_cm-1": 417, "symmetry": "A2", "relative_intensity": null, "raman_active": true, "kinetic_energy": "Li 66%, O 33%"}, {"frequency_cm-1": 424, "symmetry": "B2 (∥ b)", "relative_intensity": 0, "raman_active": true, "kinetic_energy": "O 97%", "motion": "bends PO₄ groups"}, {"frequency_cm-1": 427, "symmetry": "A2", "relative_intensity": null, "raman_active": true, "kinetic_energy": "O 86%", "motion": "bends PO₄ groups"}, {"frequency_cm-1": 437, "symmetry": "A2", "relative_intensity": null, "raman_active": true, "kinetic_energy": "O 91%", "motion": "bends PO₄ groups"}, {"frequency_cm-1": 438, "symmetry": "A1 (∥ c)", "relative_intensity": 12, "raman_active": true, "kinetic_energy": "O 84%, Li 15%", "motion": "bends PO₄ groups"}, {"frequency_cm-1": 440, "symmetry": "A1 (∥ c)", "relative_intensity": 0, "raman_active": true, "kinetic_energy": "O 98%", "motion": "bends PO₄ groups"}, {"frequency_cm-1": 455, "symmetry": "B2 (∥ b)", "relative_intensity": 4, "raman_active": true, "kinetic_energy": "O 68%, Li 31%", "motion": "bends PO₄ groups"}, {"frequency_cm-1": 457, "symmetry": "B1 (∥ a)", "relative_intensity": 9, "raman_active": true, "kinetic_energy": "Li 82%, O 16%"}, {"frequency_cm-1": 479, "symmetry": "B1 (∥ a)", "relative_intensity": 2, "raman_active": true, "kinetic_energy": "O 97%", "motion": "bends PO₄ groups"}, {"frequency_cm-1": 482, "symmetry": "B2 (∥ b)", "relative_intensity": 25, "raman_active": true, "kinetic_energy": "Li 52%, O 46%"}, {"frequency_cm-1": 542, "symmetry": "A1 (∥ c)", "relative_intensity": 6, "raman_active": true, "kinetic_energy": "O 65%, P 25%", "motion": "bends PO₄ groups"}, {"frequency_cm-1": 545, "symmetry": "A2", "relative_intensity": null, "raman_active": true, "kinetic_energy": "O 65%, P 24%", "motion": "bends PO₄ groups"}, {"frequency_cm-1": 558, "symmetry": "B1 (∥ a)", "relative_intensity": 12, "raman_active": true, "kinetic_energy": "O 69%, P 25%", "motion": "bends PO₄ groups"}, {"frequency_cm-1": 561, "symmetry": "A1 (∥ c)", "relative_intensity": 0, "raman_active": true, "kinetic_energy": "O 78%, P 22%", "motion": "bends PO₄ groups"}, {"frequency_cm-1": 562, "symmetry": "B2 (∥ b)", "relative_intensity": 0, "raman_active": true, "kinetic_energy": "O 78%, P 17%", "motion": "bends PO₄ groups"}, {"frequency_cm-1": 572, "symmetry": "B2 (∥ b)", "relative_intensity": 0, "raman_active": true, "kinetic_energy": "O 79%, P 20%", "motion": "bends PO₄ groups"}, {"frequency_cm-1": 573, "symmetry": "A2", "relative_intensity": null, "raman_active": true, "kinetic_energy": "O 80%, P 19%", "motion": "bends PO₄ groups"}, {"frequency_cm-1": 574, "symmetry": "B1 (∥ a)", "relative_intensity": 0, "raman_active": true, "kinetic_energy": "O 79%, P 20%", "motion": "bends PO₄ groups"}, {"frequency_cm-1": 611, "symmetry": "A1 (∥ c)", "relative_intensity": 0, "raman_active": true, "kinetic_energy": "O 76%, P 23%", "motion": "bends PO₄ groups"}, {"frequency_cm-1": 617, "symmetry": "B2 (∥ b)", "relative_intensity": 9, "raman_active": true, "kinetic_energy": "O 68%, P 22%", "motion": "bends PO₄ groups"}, {"frequency_cm-1": 619, "symmetry": "B1 (∥ a)", "relative_intensity": 5, "raman_active": true, "kinetic_energy": "O 68%, P 22%", "motion": "bends PO₄ groups"}, {"frequency_cm-1": 620, "symmetry": "A2", "relative_intensity": null, "raman_active": true, "kinetic_energy": "O 78%, P 22%", "motion": "bends PO₄ groups"}, {"frequency_cm-1": 933, "symmetry": "B1 (∥ a)", "relative_intensity": 0, "raman_active": true, "kinetic_energy": "O 99%", "motion": "stretches P–O symmetrically"}, {"frequency_cm-1": 933, "symmetry": "B2 (∥ b)", "relative_intensity": 0, "raman_active": true, "kinetic_energy": "O 98%", "motion": "stretches P–O symmetrically"}, {"frequency_cm-1": 937, "symmetry": "A1 (∥ c)", "relative_intensity": 60, "raman_active": true, "kinetic_energy": "O 77%, P 23%", "motion": "stretches P–O"}, {"frequency_cm-1": 938, "symmetry": "A2", "relative_intensity": null, "raman_active": true, "kinetic_energy": "O 99%", "motion": "stretches P–O symmetrically"}, {"frequency_cm-1": 939, "symmetry": "A1 (∥ c)", "relative_intensity": 51, "raman_active": true, "kinetic_energy": "O 80%, P 19%", "motion": "stretches P–O"}, {"frequency_cm-1": 944, "symmetry": "B2 (∥ b)", "relative_intensity": 0, "raman_active": true, "kinetic_energy": "O 58%, P 42%", "motion": "stretches P–O antisymmetrically"}, {"frequency_cm-1": 975, "symmetry": "A2", "relative_intensity": null, "raman_active": true, "kinetic_energy": "O 58%, P 41%", "motion": "stretches P–O antisymmetrically"}, {"frequency_cm-1": 982, "symmetry": "B1 (∥ a)", "relative_intensity": 0, "raman_active": true, "kinetic_energy": "O 57%, P 43%", "motion": "stretches P–O antisymmetrically"}, {"frequency_cm-1": 985, "symmetry": "A1 (∥ c)", "relative_intensity": 0, "raman_active": true, "kinetic_energy": "O 58%, P 42%", "motion": "stretches P–O antisymmetrically"}, {"frequency_cm-1": 998, "symmetry": "A2", "relative_intensity": null, "raman_active": true, "kinetic_energy": "O 57%, P 42%", "motion": "stretches P–O antisymmetrically"}, {"frequency_cm-1": 1017, "symmetry": "B1 (∥ a)", "relative_intensity": 100, "raman_active": true, "kinetic_energy": "O 58%, P 41%", "motion": "stretches P–O antisymmetrically"}, {"frequency_cm-1": 1059, "symmetry": "B2 (∥ b)", "relative_intensity": 78, "raman_active": true, "kinetic_energy": "O 57%, P 43%", "motion": "stretches P–O antisymmetrically"}, {"frequency_cm-1": 1065, "symmetry": "A1 (∥ c)", "relative_intensity": 0, "raman_active": true, "kinetic_energy": "O 57%, P 43%", "motion": "stretches P–O antisymmetrically"}, {"frequency_cm-1": 1076, "symmetry": "A2", "relative_intensity": null, "raman_active": true, "kinetic_energy": "O 57%, P 43%", "motion": "stretches P–O antisymmetrically"}, {"frequency_cm-1": 1089, "symmetry": "B1 (∥ a)", "relative_intensity": 6, "raman_active": true, "kinetic_energy": "O 55%, P 45%", "motion": "stretches P–O antisymmetrically"}, {"frequency_cm-1": 1121, "symmetry": "B2 (∥ b)", "relative_intensity": 10, "raman_active": true, "kinetic_energy": "O 56%, P 43%", "motion": "stretches P–O antisymmetrically"}]}, "ground_state": {"method": "r²SCAN", "program": "dft", "energy_above_hull_meV_per_atom": 0, "magnetic_order": "none"}, "notes_on_the_results": {"notes": ["The Born charges, as means over directions and each element's atoms, are 1.10 for Li, 2.45 for Cd, 3.33 for P and −1.72 for O. A line's dipole needn't follow from the mean Born charges, since their principal values run from 0.82 to 1.35 for Li and from −2.54 to −1.16 for O."]}, "run_times": {"this_property": ["r²SCAN DFPT Γ-point phonons, permittivity and Born charges with their ground state (28 atoms, 36 k-points, further k-points of its own for the field's response): 90 s on 16 vCPUs (AMD EPYC)."]}}